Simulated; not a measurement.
{"formula": "AgPdAuF6", "space_group": "P4_2nm", "property": "Seebeck coefficient against doping and temperature", "of": {"carriers": "electrons"}, "method": {"name": "Boltzmann equation at a constant relaxation time, on HSE06's bands with spin–orbit coupling, as our own script fitted them to its levels and r²SCAN's", "program": "The DFT code and BoltzTraP2 26.3.1", "known_error": "In our tests on 16 doped crystals with gaps under 1 eV in r²SCAN, it missed 66 measured coefficients by 20 μV/K in the median, and nine in ten by under 70."}, "notes": ["BoltzTraP2 interpolated the bands from 109 k-points that symmetry leaves distinct, and misses further points near the edges by about 2 meV.", "Each mass is that of one parabolic band with as many electrons and the same conductivity or Seebeck coefficient. Those are of the electrons alone, and count the undoped crystal's own among them.", "While one sign of carrier conducts, the coefficient depends on how the relaxation time changes with energy, and not on its length. The second set of values has scattering in proportion to the density of states, which in doped crystals missed measurements by more, nearly always falling short, and sometimes had the wrong sign.", "Doping only moves the Fermi level in the static crystal's bands, which is crude at 10²¹ per cm³. Phonon drag and polarons are left out, and whether the crystal can be so doped or so heated isn't calculated.", "The remaining notes are on the crystal's structure and ground state.", "r²SCAN puts Cu's and Ag's filled d levels too high, so such a compound's gap is typically 1 to 2 eV too narrow, and can close.", "With spin–orbit coupling a gap in r²SCAN is usually too narrow, so it needn't be nearer the real one than the gap without."], "caution": "Some of these results are doubtful; see the notes after them.", "values": {"net_doping_per_cm3": [1e+18, 1e+19, 1e+20, 1e+21], "seebeck_coefficient_microvolt_per_K": {"300 K": [-589, -393, -213, -64], "600 K": [-696, -498, -304, -130], "900 K": [-539, -547, -361, -177]}, "seebeck_coefficient_with_scattering_by_density_of_states_microvolt_per_K": {"300 K": [-508, -313, -143, -47], "600 K": [-628, -431, -241, -74], "900 K": [-585, -485, -293, -108]}, "seebeck_coefficient_by_axis_microvolt_per_K": {"a": {"300 K": [-594, -397, -217, -64], "600 K": [-698, -501, -306, -130], "900 K": [-549, -549, -362, -177]}, "c": {"300 K": [-511, -314, -120, -2], "600 K": [-596, -400, -206, -92], "900 K": [-137, -451, -295, -156]}}, "conductivity_over_relaxation_time_1e18_per_ohm_m_s": {"300 K": [0.017, 0.17, 1.7, 16], "600 K": [0.016, 0.15, 1.5, 14], "900 K": [0.033, 0.13, 1.3, 11]}, "conductivity_over_relaxation_time_by_axis_1e18_per_ohm_m_s": {"a": {"300 K": [0.025, 0.24, 2.4, 24], "600 K": [0.023, 0.23, 2.2, 20], "900 K": [0.048, 0.2, 1.9, 17]}, "c": {"300 K": [0.0029, 0.028, 0.21, 0.35], "600 K": [0.0012, 0.012, 0.1, 0.42], "900 K": [0.0023, 0.0071, 0.063, 0.39]}}, "undoped_seebeck_coefficient_microvolt_per_K": {"600 K": -641, "900 K": -468}, "undoped_seebeck_coefficient_with_scattering_by_density_of_states_microvolt_per_K": {"600 K": -870, "900 K": -586}, "undoped_seebeck_coefficient_by_axis_microvolt_per_K": {"a": {"600 K": -656, "900 K": -482}, "c": {"600 K": -214, "900 K": 39}}, "undoped_conductivity_over_relaxation_time_1e18_per_ohm_m_s": {"600 K": 0.0006, "900 K": 0.026}, "undoped_conductivity_over_relaxation_time_by_axis_1e18_per_ohm_m_s": {"a": {"600 K": 0.00086, "900 K": 0.038}, "c": {"600 K": 5.9e-05, "900 K": 0.0022}}, "undoped_carriers_of_each_sign_per_cm3": {"600 K": 3.2e+16, "900 K": 1.7e+18}, "fermi_level_above_the_conduction_band_bottom_eV": {"300 K": [-0.11, -0.05, 0.02, 0.15], "600 K": [-0.28, -0.16, -0.04, 0.13], "900 K": [-0.42, -0.31, -0.13, 0.08]}, "conductivity_mass_in_electron_masses": {"300 K": [1.6, 1.6, 1.7, 1.7], "600 K": [1.8, 1.8, 1.8, 2.0], "900 K": [2.2, 2.2, 2.2, 2.5]}, "seebeck_mass_in_electron_masses": {"300 K": [2.1, 2.1, 2.3, 2.2], "600 K": [2.4, 2.4, 2.4, 2.5], "900 K": [2.5, 2.5, 2.6, 2.6]}, "highest_power_factor_over_relaxation_time_1e10_W_per_m_K2_s": {"300 K": 10, "600 K": 24, "900 K": 35}, "doping_at_that_power_factor_per_cm3": {"300 K": 4e+20, "600 K": 7e+20, "900 K": 1e+21}, "seebeck_coefficient_at_that_power_factor_microvolt_per_K": {"300 K": -123, "600 K": -152, "900 K": -177}, "gap_of_these_bands_eV": 1.04}, "structure": {"cell": {"a": 5.067, "c": 10.548}, "sites": [["Ag", "2a", 0, 0, 0], ["Pd", "2a", 0, 0, 0.3348], ["Au", "2a", 0, 0, 0.6713], ["F", "4c", 0.1831, 0.1831, 0.475], ["F", "4c", 0.1873, 0.1873, 0.1959], ["F", "4c", 0.2267, 0.2267, 0.8346]], "relaxed_in": "r²SCAN", "starting_structure": "a calculated one from the Alexandria database"}, "ground_state": {"method": "r²SCAN", "program": "dft", "energy_above_hull_meV_per_atom": 100, "magnetic_order": "none"}, "notes_on_the_results": {"notes": ["The bands are r²SCAN's, corrected by a fit to HSE06's own levels at 36 k-points. Near the edges the fit misses a point that is left out of it by about 8 meV, on average.", "The bands have a gap of 1.04 eV, against a gap of 0.46 eV in r²SCAN with spin–orbit coupling.", "Within 0.3 eV of their bottom, the conduction bands have minima at A (one valley), at M (one valley, in one spin–orbit branch, 0.06 eV higher), at A (one valley, shared by 2 bands, 0.26 eV higher), at a point near k = (0.32, 0.31, 0.44) (4 valleys, in one spin–orbit branch, 0.27 eV higher) and further off at other points. Here k is in the reciprocal axes of the conventional cell. Near the valence band's top the fit misses one of HSE06's own levels by 53 meV. Valleys with a barrier of under 15 meV between them count as one. Where the coupling parts the spins, a valley that is named for a point may lie beside it.", "The undoped crystal's own electrons and holes change the coefficient by 10 μV/K or more up to 10¹⁹ per cm³ at 900 K, and the second set's often at heavier doping and lower temperature too. Those values hang on the gap, and on giving electrons and holes the same relaxation time.", "The undoped values hang on the gap, and the coefficient above all on the assumption that electrons and holes have the same relaxation time. At 600 K they hold only for a perfect crystal, since a real one's defects can outnumber so few carriers. At 600 K the coefficient can be tens of μV/K off, since the sums count no state over 18 kT from the Fermi level. At 300 K the gap is too wide for the sums to give them.", "The values without an axis are for grains of all orientations side by side. It can conduct under 5% as well along c as it does at best, so the coefficient there is of little use, and a few carriers of the other sign can set it.", "The highest power factor is sought among the dopings of 10¹⁷ to 10²¹ per cm³ that give the coefficient the carriers' own sign, and leave the Fermi level within 0.5 eV of the gap. At 900 K it is still rising at one of those limits."]}, "run_times": {"this_property": ["r²SCAN+SOC single point with band energies, 7 runs (18 atoms, 64 k-points): from 13 s (bands at 16 k-points) to 2.8 min (bands at 48 k-points) on 16 vCPUs, summing to 6.0 min.", "Gaussian-process model of a hybrid's correction to the bands, 3 runs: 1 to 2 s each on 4 vCPUs, summing to 5 s.", "HSE06+SOC single point with band energies, 4 runs (18 atoms, 16 k-points, light settings): from 2.0 min (bands at 6 k-points) to 6.1 min (bands at 9 k-points) on 32 vCPUs (Intel Xeon), summing to 13 min.", "BoltzTraP2, band interpolation and Boltzmann transport (18 atoms, 24 bands, 109 irreducible k-points): 9 s on 4 vCPUs (Intel Xeon).", "BoltzTraP2, band interpolation and search for valleys (18 atoms, 24 bands, 109 irreducible k-points): 3 s on 4 vCPUs (Intel Xeon).", "Together these used 8.6 vCPU-hours."]}}